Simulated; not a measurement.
{"formula": "Li2ScSbSe4", "space_group": "P2/m", "property": "electric field gradients and quadrupole couplings", "method": {"name": "r²SCAN", "program": "dft", "known_error": "In our tests on 74 crystals, 83 quadrupole couplings of various elements lay typically 10% from the measured ones, and within 25% four times in five, though small ones can be far off."}, "notes": ["The gradients are for atoms at rest. Vzz is the tensor's principal value of largest size. A coupling is the size of eQVzz/h, for the isotope's tabulated quadrupole moment Q (Stone, IAEA, INDC(NDS)-0833, 2021). A site's number counts its element's sites in the structure's order.", "Spin–orbit coupling is left out, which can move the gradients at and beside Sb. In our tests it moved some heavy elements' by next to nothing, and Bi's in Bi₂Se₃ by over half.", "The remaining notes are on the crystal's structure and ground state.", "The gap in r²SCAN is typically 20 to 30% too narrow, by our tests."], "values": {"sites": {"Li1": {"Vzz_1e21_V_per_m2": 0.012, "asymmetry": 0.07, "isotope": "7Li", "quadrupole_coupling_size_MHz": 0.012, "highest_NQR_line_MHz": 0.006}, "Li2": {"Vzz_1e21_V_per_m2": 0.02, "asymmetry": 0.22, "isotope": "7Li", "quadrupole_coupling_size_MHz": 0.019, "highest_NQR_line_MHz": 0.01}, "Sc": {"Vzz_1e21_V_per_m2": -0.25, "asymmetry": 0.75, "isotope": "45Sc", "quadrupole_coupling_size_MHz": 1.3, "highest_NQR_line_MHz": 0.263}, "Sb": {"Vzz_1e21_V_per_m2": 1.88, "asymmetry": 0.02, "Vzz_axis": "at 57° to its shortest bond (to Se)", "isotope": "121Sb", "quadrupole_coupling_size_MHz": 24.7, "highest_NQR_line_MHz": 7.41}, "Se1": {"Vzz_1e21_V_per_m2": 12.2, "asymmetry": 0.13}, "Se2": {"Vzz_1e21_V_per_m2": -12.3, "asymmetry": 0.28}}}, "structure": {"cell": {"a": 6.847, "b": 3.946, "c": 6.925, "beta": 109.7}, "sites": [["Li", "1a", 0, 0, 0], ["Li", "1f", 0, 0.5, 0.5], ["Sc", "1e", 0.5, 0.5, 0], ["Sb", "1g", 0.5, 0, 0.5], ["Se", "2m", 0.2582, 0, 0.761], ["Se", "2n", 0.2493, 0.5, 0.2355]], "relaxed_in": "r²SCAN", "starting_structure": "a calculated one from the Alexandria database"}, "ground_state": {"method": "r²SCAN", "program": "dft", "energy_above_hull_meV_per_atom": 18, "magnetic_order": "none"}, "notes_on_the_results": {"notes": ["By Löwdin's projections, Sb's p orbital along the axis of Vzz holds 0.77 electrons, and the two across it 0.79 each on average. These counts move charge from anions to cations, so they compare only between sites with like neighbours, and to about 0.03 electron. In our tests an imbalance of under 0.2 electron followed the gradient poorly."]}, "run_times": {"this_property": ["r²SCAN single point with electric field gradients (8 atoms, 240 k-points): 24 s on 4 vCPUs (Intel Xeon).", "r²SCAN single point (8 atoms, 240 k-points): 14 s on 4 vCPUs (AMD EPYC).", "Together these used 2.5 vCPU-minutes."]}}